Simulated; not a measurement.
{"formula": "MnAu", "space_group": "P4/mmm", "property": "orbital make-up of the electronic states", "method": {"name": "r²SCAN, with Löwdin's projections of the states", "program": "our DFT code", "known_error": "In our tests on 61 crystals, our DFT code and VASP agreed within 0.05 eV on a centre and 1 point on a share nine times in ten, but another choice of orbitals often changes a share by 10 to 60% of itself, and typically moves a centre by 0.1 eV, or by 0.3 for an early metal's d and 0.7 for a metal's p."}, "notes": ["Our DFT code projects the states on free atoms' orbitals, made orthogonal by Löwdin's method, and our own script averages over energy, so counts and shares are approximate.", "A shell's centre is the mean energy of the middle 80% of its filled states, over all its element's atoms, and its marks are the means around their 10% and 90% points. Its count includes its share of the bonds, so a formally empty shell has one too.", "Energies are from the Fermi level, and states are counted down to −12 eV. A shell may have gaps between its marks, so its centre is a mean and needn't be a level. Weight in a distant band can pull a mark far out, and the centre too.", "Densities of states are of both spins, and are converged to about 5%, except beside narrow peaks and in dips. Those at the Fermi level are averaged over about 0.1 eV, so beside a steep edge they take in its tail.", "These states are calculated without spin–orbit coupling, which would split Au 5d.", "The remaining notes are on the crystal's structure and ground state.", "r²SCAN can give a metal moments that are too large, or that the real one lacks, and can choose the wrong order.", "r²SCAN's large moments on Mn made several metals' volumes over 5% too large in our tests."], "caution": "Some of these results are doubtful; see the notes after them.", "values": {"filled_shells": {"Mn 3d": {"electrons_per_atom": 5.5, "centre_eV": -3.55, "lower_mark_eV": -5.8, "upper_mark_eV": -2.1}, "Au 5d": {"electrons_per_atom": 9.7, "centre_eV": -5.2, "lower_mark_eV": -6.5, "upper_mark_eV": -3.2}}, "states_at_the_fermi_level_per_eV_per_atom": 0.34, "mean_states_per_eV_per_atom_in_ranges_from_the_fermi_level": {"−1.5 to 0 eV": 0.34, "−0.3 to 0 eV": 0.32, "0 to 0.3 eV": 0.38, "0 to 1.5 eV": 0.63}, "shares_at_the_fermi_level_percent": {"Mn 3d": 40, "Au 5d": 9, "the rest": 52}, "states_at_the_fermi_level_per_eV_per_atom_of_its_element": {"Mn 3d": 0.27, "Au 5d": 0.059}}, "structure": {"cell": {"a": 3.283, "c": 3.052}, "sites": [["Mn", "1a", 0, 0, 0], ["Au", "1d", 0.5, 0.5, 0.5]], "relaxed_in": "r²SCAN", "starting_structure": "a calculated one from the Materials Project"}, "ground_state": {"method": "r²SCAN", "program": "our DFT code", "energy_above_hull_meV_per_atom": 0, "magnetic_order": "antiferromagnetic"}, "notes_on_the_results": {"notes": ["Within 1.5 eV of the Fermi level the density of states, per eV and atom and averaged over about 0.1 eV, is highest (1.14) at +1.30 eV. Within 1.5 eV of the Fermi level it is lowest (0.32) at −0.15 eV.", "The rest of the states lies in shells that aren't named, such as most elements' outer s, or in no orbital, as between the atoms. At the Fermi level it is so large that the named shells are a poor description. Most metals' empty p shells aren't projected on, so their neighbours' counts and shares take in part of that weight.", "The remaining notes are on the crystal's structure and ground state.", "The crystal's relaxation began in space group Pm-3m with 2 atoms in the primitive cell, and didn't keep that symmetry."]}, "run_times": {"this_property": ["Our DFT code, r²SCAN single point with density of states (4 atoms, 726 k-points, 4,400-point k-mesh for the density of states, spin-polarised): 20 s on 4 vCPUs (AMD EPYC)."]}}